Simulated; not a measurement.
{"material": "P4/mmm MnAl(001) on Fm-3m Co₂FeSi(100)", "family": "joints between two conductors", "design": {"substrate": "Co2FeSi", "film": "MnAl", "fit": 1}, "method": "One abrupt interface between two stoichiometric slabs in vacuum, at 0 K, with the film strained to the substrate. Indices are on the axes of each space group's standard setting. Each crystal was relaxed beforehand in r²SCAN+rVV10 in VASP. The learned potential PET-MAD ranked its faces and endings, and with D3 chose the arrangement, and but for magnetic metals and some other magnets set the film's thinning and inner displacements and each slab's far face, which DFT holds as they are. r²SCAN+rVV10 in our DFT code (PAW, 480 eV, dipole correction) relaxed up to 6 Å on each side of the interface, and the same atoms of each slab alone, for up to three pairs of endings. The values are those of the pair with the highest work of separation less the cost of its two cuts, which is the potential's less what the bare slabs gain in DFT. The potential has no spin, so for each of a magnet's other endings its best pair was relaxed in the same way, however far behind it ranked there. They're ranked against single points of the first search's leading pair on that build, whose relaxed bare film they use where they share it. In that ranking the cuts' costs are from the bare slabs' DFT energies. Any lead of under 0.4 J/m² then counts as a tie, as does one against a further pair that rests on the cost of a slab whose two faces are unlike.", "check_against_measurements": {"summary": "The works were compared with published values for 30 pairs. The 6 pairs of solid elements, whose values rest on estimated surface energies, were 0.27 J/m² off (root mean square), but the 24 of a metal on a carbide, nitride or boride, mostly measured as liquid drops and then raised by 28% (the median by which the solid metals' calculated surface energies exceed their liquids' measured surface tensions), were 1.3 J/m² too high on average, and their differences hardly beat predicting none (1.15 against 1.26 J/m²). The work functions of 41 faces, nearly all of elements, were 0.31 eV off, and 0.11 eV too low on average. Works between other compounds, and the distance, are unchecked. About a fifth of the library was added after this comparison: most of its magnets, ordered alloys and semimetals, every crystal of over 24 atoms, and those with Pr, Nd or a noble gas.", "properties": {"work of separation": {"bar": "missed, with an error in a change of 1.18 J/m², against a bar of 0.45 and 1.44 for predicting no change", "least_change_taken_as_resolved": "1.45 J/m²"}, "contact potential": {"bar": "missed, with an error in a change of 0.41 eV, against a bar of 0.30 and 0.82 for predicting no change", "least_change_taken_as_resolved": "0.45 eV"}}}, "warnings": ["r²SCAN often makes a magnetic metal's moments too large, as it may Co₂FeSi's.", "r²SCAN often makes a magnetic metal's moments too large, as it may MnAl's.", "Only one relative direction of the two magnets' spins was tried.", "Nothing tests how far the two crystals would react in time, or whether this interface could be grown. Other faces, endings or oxygen contents can give very different values."], "caution": "Some of these results are doubtful; see the notes after them.", "substrate": {"formula": "Co2FeSi", "space_group": "Fm-3m", "lattice_lengths_A": [5.587, 5.587, 5.587], "face": "(100)", "cells_in_the_ending": 1, "outer_planes_before_relaxing": "Co₂, FeSi at 1.4 Å, Co₂ at 2.8 Å", "on_the_relaxed_bare_face": "each element's outermost atom lies at a depth of 0.0 Å for Co, 1.2 Å for Si and 1.2 Å for Fe", "bare_work_function_eV": 4.27}, "film": {"formula": "MnAl", "space_group": "P4/mmm", "lattice_lengths_A": [2.79, 2.79, 3.52], "face": "(001)", "cells_in_the_ending": 1, "outer_planes_before_relaxing": "Al, Mn at 1.8 Å", "on_the_relaxed_bare_face": "each element's outermost atom lies at a depth of 0.0 Å for Al and 1.7 Å for Mn", "note": "The lattice lengths are the unstrained crystal's, and the bare levels the strained film's.", "bare_work_function_eV": 4.38}, "fit": "2 cells of MnAl(001) on 1 of Co₂FeSi(100), with [1-10] along [011], in 15.6 Å² and 36 atoms; the film is strained by +0.1% and +0.1% in the plane and −0.1% along its normal", "values": {"work_of_separation_J_per_m2": 5.79, "shortest_distance_across_A": 2.47, "contact_potential_eV": 0.12}, "standard_errors": {"work_of_separation_J_per_m2": 0.12, "contact_potential_eV": 0.27, "shortest_distance_across_A": 0.02}, "definitions": {"work_of_separation_J_per_m2": "The energy to part the interface into two relaxed slabs, with the film still strained.", "shortest_distance_across_A": "The shortest distance between an atom of the substrate and one of the film.", "contact_potential_eV": "The film's work function less the substrate's, on the bare faces that join.", "standard_errors": "Rough allowances for tied endings, a field in a slab, charge in r²SCAN's bands or a semimetal's gap on the k-mesh. They aren't statistical, and leave out the method's own error."}, "search": ["the learned potential PET-MAD, with D3's dispersion, relaxed 32 placings of 4 pairs of endings, and has a work of separation of 5.54 J/m² for this one", "Co₂FeSi ends, before relaxing and in one cell of its face, in Co₂, FeSi at 1.4 Å, Co₂ at 2.8 Å", "MnAl ends, before relaxing and in one cell of its face, in Al, Mn at 1.8 Å", "the potential has no spin, and was given Ni in place of Co, Cr in place of Fe and Cr in place of Mn", "in the search, magnetic Co₂FeSi kept its bulk's structure throughout", "in the search, magnetic MnAl kept its bulk's structure throughout"], "other_endings": ["in the same DFT with MnAl ending in Mn, Al at 1.8 Å, which ranks 0.25 J/m² behind: contact potential −0.42 eV and work of separation 5.55 J/m², with a bare work function of 3.84 eV for MnAl and Mn–Co nearest across (its joined cell's furthest atom, of Mn, moved 0.13 Å)", "in the same functional, on the earlier build, with Co₂FeSi ending in FeSi, Co₂ at 1.4 Å, FeSi at 2.8 Å and MnAl ending in Mn, Al at 1.8 Å, which ranks 1.27 J/m² behind: contact potential −0.33 eV and work of separation 4.73 J/m², with a bare work function of 4.18 eV for Co₂FeSi, a bare work function of 3.85 eV for MnAl and Mn–Fe nearest across (its joined cell's furthest atom, of Al, moved 0.05 Å)"], "bonding": "shortest distance across 2.47 Å (Al–Co, the film's atom first); contacts within 1.17 times their covalent radii and 0.7 Å of both atoms' shortest: Al–Co 51.3 per nm² at 2.47–2.48 Å, Al–Fe 6.4 per nm² at 2.81 Å", "magnetism": ["bulk Co₂FeSi is ferromagnetic, with 1.5 µB on Co and 3.1 µB on Fe and 6.0 µB for each formula unit, which came lowest from 10 collinear starts in VASP's r²SCAN before it was relaxed, by 186 meV for each magnetic atom; longer and non-collinear orders weren't tried, and the real crystal's may differ", "in our DFT code, by Hirshfeld's partition and not in VASP's spheres, its magnetic atoms nearest the interface have 1.2 µB on Co, against 1.6 µB on Co at the bare face; inside the slab they have 3.0 µB on Fe and 1.5 µB on Co", "bulk MnAl is antiferromagnetic, with 3.1 µB on Mn, which came lowest from 6 collinear starts in VASP's r²SCAN before it was relaxed, by 30 meV for each magnetic atom; longer and non-collinear orders weren't tried, and the real crystal's may differ", "in our DFT code, by Hirshfeld's partition and not in VASP's spheres, its magnetic atoms nearest the interface have 3.0 µB on Mn, against 2.9 µB on Mn at the bare face; inside the slab they have 3.1 µB on Mn", "MnAl's cells are counted as magnetic ones, and its slab's moments needn't cancel", "with spins started as in the bulk, the joined cell has 31.6 µB, and its parts 31.3"], "moments_of_the_structures_atoms_bohr_magnetons": [3.33, 0.07, 1.51, 1.51, 2.97, -0.01, 1.47, 1.47, 3.0, -0.01, 1.46, 1.46, 2.97, -0.02, 1.4, 1.4, 2.93, -0.04, 1.15, 1.15, 4.1, 0.02, -2.97, 0.0, 3.07, -0.0, -3.01, -0.0, 4.1, 0.02, -2.97, 0.0, 3.07, -0.0, -3.01, -0.0], "structure": {"cell_A": [[3.951, 0.0, 0.0], [0.0, 3.951, 0.0], [0.0, 0.0, 40.32]], "symbols": "Fe Si Co Co Fe Si Co Co Fe Si Co Co Fe Si Co Co Fe Si Co Co Mn Al Mn Al Mn Al Mn Al Mn Al Mn Al Mn Al Mn Al", "substrate_atoms": 20, "positions_from_the_learned_potential_A": [[1.98, 1.98, 6.97], [0.0, 0.0, 6.97], [3.95, 1.98, 8.37], [1.98, -0.0, 8.37], [0.0, 0.0, 9.76], [1.98, 1.98, 9.76], [1.98, -0.0, 11.16], [-0.0, 1.98, 11.16], [1.98, 1.98, 12.56], [0.0, 0.0, 12.56], [-0.0, 1.98, 13.96], [1.98, -0.0, 13.96], [0.0, 0.0, 15.35], [1.98, 1.98, 15.35], [1.98, -0.0, 16.75], [-0.0, 1.98, 16.75], [1.98, 1.98, 18.15], [0.0, 0.0, 18.15], [-0.0, 1.98, 19.54], [1.98, -0.0, 19.54], [1.98, 3.95, 33.35], [1.98, 1.97, 31.59], [1.98, 3.95, 29.83], [1.98, 1.97, 28.08], [1.98, 3.95, 26.32], [1.98, 1.97, 24.56], [1.98, 3.95, 22.8], [1.98, 1.97, 21.04], [0.0, 1.97, 33.35], [0.0, 3.95, 31.59], [0.0, 1.97, 29.83], [0.0, 3.95, 28.08], [0.0, 1.97, 26.32], [0.0, 3.95, 24.56], [0.0, 1.97, 22.8], [0.0, 3.95, 21.04]], "relaxed_positions_A": [[1.98, 1.98, 6.97], [0.0, 0.0, 6.97], [3.95, 1.98, 8.37], [1.98, 0.0, 8.37], [0.0, 0.0, 9.76], [1.98, 1.98, 9.76], [1.98, 0.0, 11.16], [0.0, 1.98, 11.16], [1.98, 1.98, 12.56], [0.0, 0.0, 12.56], [0.0, 1.98, 13.96], [1.98, 0.0, 13.96], [0.0, -0.0, 15.36], [1.98, 1.97, 15.36], [1.98, -0.0, 16.74], [0.0, 1.97, 16.74], [1.98, 1.97, 18.16], [0.0, -0.0, 18.16], [0.0, 1.97, 19.49], [1.98, -0.0, 19.49], [1.98, 3.95, 33.31], [1.98, 1.97, 31.56], [1.98, 3.95, 29.8], [1.98, 1.97, 28.04], [1.98, 3.95, 26.28], [1.98, 1.97, 24.51], [1.98, 3.95, 22.74], [1.98, 1.97, 20.97], [0.0, 1.97, 33.31], [0.0, 3.95, 31.56], [0.0, 1.97, 29.8], [0.0, 3.95, 28.04], [0.0, 1.97, 26.28], [0.0, 3.95, 24.51], [0.0, 1.97, 22.74], [0.0, 3.95, 21.0]], "largest_force_eV_per_A": 0.024}, "notes_on_the_results": {"warnings": ["The MnAl that is made as a ferromagnet has extra Mn (Fang et al., Sci. Rep. 8, 2525), which this crystal lacks.", "Another arrangement ties with the reported one, so its values could have come first.", "The comparison with measurements was made on an earlier build than this pair's runs, and wasn't repeated on theirs."]}, "run_times": ["structure search with the learned potential PET-MAD and D3 (36 atoms): 81 s on 16 vCPUs (AMD EPYC).", "r²SCAN+rVV10 relaxation of a slab in our DFT code, 3 runs (16 to 36 atoms): 31 to 227 s each on 16 vCPUs (AMD EPYC, Intel Xeon).", "r²SCAN+rVV10 single point of a slab in our DFT code, 3 runs (16 to 36 atoms): 9 to 261 s each on 16 vCPUs (AMD EPYC, Intel Xeon).", "r²SCAN+rVV10 single point of a slab, with spin, in our DFT code, 7 runs (16 to 36 atoms): 26 to 409 s each on 8 vCPUs (AMD EPYC, Intel Xeon).", "r²SCAN+rVV10 relaxation of a slab in our DFT code, 4 runs (16 to 36 atoms): 30 to 627 s each on 8 vCPUs (AMD EPYC, Intel Xeon).", "energies of bare slabs, with their faces cut and relaxed, in the learned potential PET-MAD with D3, 2 runs (20 atoms): 15 to 18 s each on 4 vCPUs (AMD EPYC)."]}